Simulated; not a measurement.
{"formula": "Cs2PdBr2F4", "space_group": "I4/mmm", "property": "relaxed structure and formation energy", "method": {"name": "r²SCAN+rVV10", "program": "dft"}, "notes": ["A learned potential took the relaxation's first steps, and DFT finished it. No distortion of lower symmetry was looked for, except any that an order of spins or orbitals brings, so the crystal may be unstable against one.", "The hull is built from a list of measured and predicted phases of these elements, in the same method. Most of those were relaxed by a learned potential and then loosely by DFT, which in a few left the potential's cell as it was.", "In our tests the cohesive energies of 22 transition metals missed by 0.4 eV per atom on average, and a compound carries its elements' errors in proportion.", "The formation energy is relative to bcc Cs, fcc Pd (ferromagnetic in r²SCAN+rVV10, unlike the real metal; the moments lower that metal by about 10 meV per Pd atom), solid Br₂ and F₂ molecules.", "Our list of phases has no other structure of this formula, so none was compared."], "caution": "Some of these results are doubtful; see the notes after them.", "structure": {"cell": {"a": 7.11, "c": 8.083}, "sites": [["Cs", "4d", 0, 0.5, 0.25], ["Pd", "2a", 0, 0, 0], ["Br", "4e", 0, 0, 0.3056], ["F", "8h", 0.1927, 0.1927, 0]], "relaxed_in": "r²SCAN+rVV10", "before_relaxation": {"source": "a calculated one from the Alexandria database", "space_group": "I4/mmm", "cell": {"a": 7.35, "c": 8.409}, "sites": [["Cs", "4d", 0, 0.5, 0.25], ["Pd", "2a", 0, 0, 0], ["Br", "4e", 0, 0, 0.2978], ["F", "8h", 0.1899, 0.1899, 0]]}}, "values": {"formation_energy_eV_per_atom": -1.964, "energy_above_hull_meV_per_atom": 33, "cohesive_energy_eV_per_atom": 3.35, "band_gap_eV": 1.0, "gap_is_direct": true, "least_direct_gap_eV": 1.0, "density_g_per_cm3": 4.94, "volume_Å3_per_atom": 22.7, "magnetic_order": "none", "dimensions_of_bonding": 3, "is_polar": false, "nearest_neighbours_Å": {"Pd–F": 1.94, "Pd–Br": 2.47, "Cs–F": 3.28}, "neighbours": {"Cs": "8 F at 3.28 Å and 4 Br at 3.58 Å", "Pd": "4 F at 1.94 Å and 2 Br at 2.47 Å [PdF₄Br₂ octahedron]", "Br": "1 Pd at 2.47 Å and 4 Cs at 3.58 Å", "F": "1 Pd at 1.94 Å and 4 Cs at 3.28 Å"}, "lowest_mixture_of_other_formulas": [{"formula": "Cs2PdF6", "space_group": "P-3m1", "share_of_atoms": 0.667, "formation_energy_eV_per_atom": -2.398, "structure_is_by_analogy": true}, {"formula": "Cs2PdBr6", "space_group": "Fm-3m", "share_of_atoms": 0.333, "formation_energy_eV_per_atom": -1.194, "structure_is_from": "the Materials Project"}], "energy_above_that_mixture_meV_per_atom": 33}, "notes_on_the_results": {"notes": ["The Cs₂PdF₆ in the mixture lies 5 meV per atom below a measured form, which is in space group Fm-3m (COD 1541580).", "No moments survive from a start with parallel spins.", "The band gap is direct, at the zone-boundary point k = (0, 0, 1). Here k is in the reciprocal axes of the conventional cell.", "In our tests on compounds of Rh, Ir, Pd, Pt or Au with oxygen or a halogen, so narrow a gap in r²SCAN+rVV10 was typically 45 to 65% narrower than HSE06's, which may itself be too wide."], "on_the_method": {"known_error": "On compounds with a large volume per atom in our tests, it missed measured formation enthalpies by 0.06 eV per atom and volumes by 1.7% on average. Its competing phases and elements may have used any of our builds. Put on one zero, their energies agreed within 0.13 meV per atom in nine of ten, but about one magnetic run in fifty ended in another state."}}, "run_times": {"relaxation_and_ground_state": ["The learned potential PET-MAD, first guess at the structure, which DFT may not use (9 atoms): 13 s on 4 vCPUs (AMD EPYC).", "r²SCAN+rVV10 single point, 2 runs (9 atoms): 11 s (75 k-points, spin-polarised) and 11 s (192 k-points) on 4 vCPUs (Intel Xeon).", "r²SCAN+rVV10 relaxation (9 atoms, 75 k-points, 6 steps): 34 s on 4 vCPUs (Intel Xeon).", "r²SCAN+rVV10 relaxation (9 atoms, 192 k-points, 5 steps): 10 s on 16 vCPUs (Intel Xeon).", "r²SCAN+rVV10 single point with band energies, 2 runs (9 atoms, 75 k-points): 9 s (bands at 6 k-points) and 12 s (bands at 36 k-points) on 4 vCPUs (Intel Xeon).", "Together these used 8.7 vCPU-minutes."]}}